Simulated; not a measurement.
{"formula": "BaAgSeF", "space_group": "P4/nmm", "property": "point defect", "of": {"defect": "F on Se's site"}, "method": {"name": "HSE06 supercell at one k-point, with the atoms held where r²SCAN left them after a search in PBEsol, and corrected for its size", "program": "VASP 6.6.1, with our DFT code for the band gap and the permittivities, and pydefect 0.10.1 for the correction"}, "notes": ["Charges from +1 to −1 were calculated, in a supercell of 48 atoms whose images lie 9.7 Å apart. There, at one mean-value k-point, away from Γ, VASP relaxed 13 defect structures with PBEsol, and then, with r²SCAN, the best at each charge that the defect held. A relaxation stops, often at its first step in the second functional, once it is predicted to gain under 4 meV more in the first or 8 meV in the second, and that gain is counted. One that runs out of steps may have up to 50 meV left. The size correction (after Kumagai and Oba) uses a static permittivity of 12.7 to 14.8 by axis.", "Only the nearest neighbours are listed, so longer bonds may be left out.", "The remaining notes are on the crystal's structure and ground state.", "r²SCAN puts Cu's and Ag's filled d levels too high, so such a compound's gap is typically 0.6 to 1.1 eV too narrow, and can close."], "values": {"host_band_gap_eV": 2.27, "stable_charges": [1, -1], "further_charges_may_be_stable": true, "transition_levels": [{"charges": "+1/-1", "above_valence_band_eV": 1.32, "below_conduction_band_eV": 0.95}]}, "structure": {"origin_choice": 2, "cell": {"a": 4.354, "c": 9.489}, "sites": [["Ag", "2a", 0.75, 0.25, 0], ["Ba", "2c", 0.25, 0.25, 0.3411], ["Se", "2c", 0.25, 0.25, 0.8185], ["F", "2b", 0.75, 0.25, 0.5]], "relaxed_in": "r²SCAN", "starting_structure": "a calculated one from the Materials Project"}, "ground_state": {"method": "r²SCAN", "program": "our DFT code", "energy_above_hull_meV_per_atom": 0, "magnetic_order": "none"}, "notes_on_the_results": {"notes": ["VASP then ran HSE06 on three of the defect's structures and on the perfect cell, with the atoms held. Those are the states that were stable in r²SCAN or might become so, and the hybrid hasn't tested any other charge. The valence-band top is the perfect cell's highest level, moved by r²SCAN's step from its k-point to the true top, and the gap of 2.3 eV is HSE06's by our DFT code.", "As the Fermi level rises through the gap, the defect's charge goes from +1 to −1. (+1/−1) lies 1.32 eV above the valence-band top and 0.95 eV below the conduction-band bottom. It takes more than one electron at once, but there the charge 0 lies 0.08 eV higher, so near that a negative U isn't shown.", "Counting from the valence-band top, the study from r²SCAN's energies, in the same gap, has (+1/−1) at 1.18 eV.", "At a charge of +1, it has 4 Ba at 2.81 to 3.25 Å and 4 F at 2.90 to 3.14 Å, where Se had 4 Ag at 2.78 Å and 4 Ba at 3.43 Å (of which 4 Ag are now 3.69 to 3.96 Å away), and lies 1.1 Å off the site. At a charge of −1, it has 4 F at 2.68 to 2.80 Å and 5 Ba at 2.80 to 3.09 Å, where Se had 4 Ag at 2.78 Å and 4 Ba at 3.43 Å (of which 4 Ag are now 3.71 to 3.83 Å away), and lies 1.6 Å off the site."], "on_the_method": {"known_error": "This sort of defect wasn't checked systematically, but donors' levels deeper than 0.1 eV were 0.3 eV from measured ones on average, and anion vacancies' 0.5 eV."}}, "run_times": {"this_property": ["Our DFT code, r²SCAN single point (8 atoms, 64 k-points): 11 s on 4 vCPUs (AMD EPYC).", "Our DFT code, HSE06 single point (8 atoms, 64 k-points): 13 s on 16 vCPUs (AMD EPYC).", "Our DFT code, r²SCAN single point with band energies (8 atoms, 147 k-points, bands at 4 k-points): 11 s on 4 vCPUs (AMD EPYC).", "Our DFT code, r²SCAN DFPT Γ-point phonons, permittivity and Born charges with their ground state (8 atoms, 72 k-points, further k-points of its own for the field's response): 31 s on 16 vCPUs (AMD EPYC).", "pydefect, finite-size charge corrections, 14 runs: 2 to 4 s each on 4 vCPUs, summing to 39 s.", "Its runs, timed or not, include those on the perfect crystal, and the semilocal search for the defect's structures."]}}